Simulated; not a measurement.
{"formula": "Cu2In2Te3S", "space_group": "C2", "property": "Seebeck coefficient against doping and temperature", "of": {"carriers": "holes"}, "method": {"name": "Boltzmann equation at a constant relaxation time, on r²SCAN's bands with spin–orbit coupling and without rVV10", "program": "The DFT code and BoltzTraP2 26.3.1", "known_error": "In our tests on 18 doped crystals with gaps under 1 eV in r²SCAN, it missed 76 measured coefficients by 24 μV/K in the median, and nine in ten by under 100."}, "notes": ["BoltzTraP2 interpolated the bands from 379 k-points that symmetry leaves distinct, and misses further points near the edges by about 2 meV.", "The undoped values hang on the gap, and the coefficient above all on the assumption that electrons and holes have the same relaxation time. At 300 K they hold only for a perfect crystal, since a real one's defects can outnumber so few carriers.", "Each mass is that of one parabolic band with as many holes and the same conductivity or Seebeck coefficient. Those are of the holes alone, and count the undoped crystal's own among them.", "The values without an axis are for grains of all orientations side by side. In so low a symmetry the axes are the conductivity's principal ones, which are found anew at each doping and temperature.", "While one sign of carrier conducts, the coefficient depends on how the relaxation time changes with energy, and not on its length. The second set of values has scattering in proportion to the density of states, which in doped crystals missed measurements by more, nearly always falling short, and sometimes had the wrong sign.", "Doping only moves the Fermi level in the static crystal's bands, which is crude at 10²¹ per cm³. Phonon drag and polarons are left out, and whether the crystal can be so doped or so heated isn't calculated.", "The remaining notes are on the crystal's structure and ground state.", "r²SCAN+rVV10 puts Cu's and Ag's filled d levels too high, so such a compound's gap is typically 0.6 to 1.1 eV too narrow, and can close.", "With spin–orbit coupling a gap in r²SCAN+rVV10 is usually too narrow, so it needn't be nearer the real one than the gap without."], "caution": "Some of these results are doubtful; see the notes after them.", "structure": {"cell": {"a": 13.473, "b": 6.014, "c": 6.04, "beta": 116.6}, "sites": [["Cu", "4c", 0.1131, 0, 0.8351], ["In", "4c", 0.1203, 0.4564, 0.3844], ["Te", "2a", 0, 0.759, 0], ["Te", "4c", 0.2492, 0.7257, 0.7884], ["S", "2b", 0, 0.2036, 0.5]], "relaxed_in": "r²SCAN+rVV10", "starting_structure": "a calculated one from the Open Quantum Materials Database"}, "values": {"net_doping_per_cm3": [1e+18, 1e+19, 1e+20, 1e+21], "seebeck_coefficient_microvolt_per_K": {"300 K": [453, 267, 119, 46], "600 K": [138, 375, 206, 88], "900 K": [-118, 238, 267, 123]}, "seebeck_coefficient_with_scattering_by_density_of_states_microvolt_per_K": {"300 K": [335, 165, 63, 11], "600 K": [-332, 85, 118, 26], "900 K": [-192, -239, 89, 44]}, "seebeck_coefficient_by_axis_microvolt_per_K": {"best conducting": {"300 K": [437, 253, 113, 43], "600 K": [149, 365, 198, 85], "900 K": [-124, 232, 260, 120]}, "second": {"300 K": [456, 271, 120, 47], "600 K": [118, 376, 207, 88], "900 K": [-126, 228, 267, 121]}, "third": {"300 K": [480, 290, 126, 47], "600 K": [148, 389, 215, 92], "900 K": [-98, 260, 277, 129]}}, "conductivity_over_relaxation_time_1e18_per_ohm_m_s": {"300 K": [0.046, 0.44, 4.1, 33], "600 K": [0.079, 0.4, 3.8, 32], "900 K": [0.52, 0.52, 3.5, 30]}, "conductivity_over_relaxation_time_by_axis_1e18_per_ohm_m_s": {"best conducting": {"300 K": [0.063, 0.6, 5.0, 36], "600 K": [0.095, 0.5, 4.5, 35], "900 K": [0.61, 0.61, 4.1, 33]}, "second": {"300 K": [0.044, 0.43, 4.0, 32], "600 K": [0.081, 0.4, 3.8, 32], "900 K": [0.53, 0.52, 3.5, 30]}, "third": {"300 K": [0.031, 0.31, 3.3, 29], "600 K": [0.063, 0.32, 3.2, 29], "900 K": [0.41, 0.43, 3.0, 27]}}, "undoped_seebeck_coefficient_microvolt_per_K": {"300 K": -430, "600 K": -215, "900 K": -154}, "undoped_seebeck_coefficient_with_scattering_by_density_of_states_microvolt_per_K": {"300 K": -566, "600 K": -272, "900 K": -179}, "undoped_seebeck_coefficient_by_axis_microvolt_per_K": {"best conducting": {"300 K": -398, "600 K": -212, "900 K": -160}, "second": {"300 K": -450, "600 K": -222, "900 K": -160}, "third": {"300 K": -450, "600 K": -212, "900 K": -137}}, "undoped_conductivity_over_relaxation_time_1e18_per_ohm_m_s": {"300 K": 0.0016, "600 K": 0.11, "900 K": 0.57}, "undoped_conductivity_over_relaxation_time_by_axis_1e18_per_ohm_m_s": {"best conducting": {"300 K": 0.0018, "600 K": 0.13, "900 K": 0.67}, "second": {"300 K": 0.0018, "600 K": 0.12, "900 K": 0.59}, "third": {"300 K": 0.0012, "600 K": 0.089, "900 K": 0.45}}, "undoped_carriers_of_each_sign_per_cm3": {"300 K": 4400000000000000.0, "600 K": 3.7e+17, "900 K": 2.6e+18}, "fermi_level_below_the_valence_band_top_eV": {"300 K": [-0.06, 0.0, 0.1, 0.32], "600 K": [-0.19, -0.08, 0.06, 0.3], "900 K": [-0.27, -0.18, 0.01, 0.28]}, "conductivity_mass_in_electron_masses": {"300 K": [0.61, 0.63, 0.69, 0.86], "600 K": [0.7, 0.7, 0.73, 0.89], "900 K": [0.77, 0.78, 0.8, 0.94]}, "seebeck_mass_in_electron_masses": {"300 K": [0.73, 0.78, 0.96, 1.5], "600 K": [0.98, 0.99, 1.1, 1.6], "900 K": [1.2, 1.2, 1.2, 1.6]}, "highest_power_factor_over_relaxation_time_1e10_W_per_m_K2_s": {"300 K": 6.8, "600 K": 25, "900 K": 46}, "doping_at_that_power_factor_per_cm3": {"300 K": 1e+21, "600 K": 1e+21, "900 K": 1e+21}, "seebeck_coefficient_at_that_power_factor_microvolt_per_K": {"300 K": 46, "600 K": 88, "900 K": 123}, "with_a_coefficient_of_at_least_100_microvolt_per_K": {"highest_power_factor_over_relaxation_time_1e10_W_per_m_K2_s": {"300 K": 5.9, "600 K": 24}, "doping_at_that_power_factor_per_cm3": {"300 K": 1e+20, "600 K": 7e+20}, "seebeck_coefficient_at_that_power_factor_microvolt_per_K": {"300 K": 102, "600 K": 101}}, "gap_of_these_bands_eV": 0.33}, "ground_state": {"method": "r²SCAN+rVV10", "program": "dft", "energy_above_hull_meV_per_atom": 20, "magnetic_order": "none"}, "notes_on_the_results": {"notes": ["The undoped crystal's own electrons and holes change the coefficient by 10 μV/K or more up to 10¹⁸ per cm³ at 600 K and up to 10¹⁹ at 900 K, and the second set's often at heavier doping and lower temperature too. Those values, of which some even have their sign reversed, hang on the gap, and on giving electrons and holes the same relaxation time. r²SCAN usually makes a gap too narrow. HSE06 gives these bands a gap of 0.85 eV.", "The bands have a gap of 0.33 eV, against a gap of 0.45 eV without spin–orbit coupling.", "Within 0.3 eV of their top, the valence bands have maxima at a point near k = (0.03, 0, −0.03) (one valley, with one spin). Here k is in the reciprocal axes of the conventional cell. Valleys with a barrier of under 15 meV between them count as one. Where the coupling parts the spins, a valley that is named for a point may lie beside it.", "The highest power factor is sought among the dopings of 10¹⁷ to 10²¹ per cm³ that give the coefficient the carriers' own sign, and leave the Fermi level within 0.5 eV of the gap. At 300, 600 and 900 K it is still rising at one of those limits. At 300 and 600 K its coefficient is under 100 μV/K in size, so the carriers' own conduction of heat would leave a poor thermoelectric."]}, "run_times": {"this_property": ["r²SCAN single point, 2 runs (8 atoms): 14 s (50 k-points) and 20 s (200 k-points) on 4 vCPUs.", "r²SCAN single point with band energies, 2 runs (8 atoms, 96 k-points): 17 s (bands at 5 k-points) and 40 s (bands at 194 k-points) on 4 vCPUs.", "r²SCAN+SOC single point with band energies, 4 runs (8 atoms, 96 k-points): from 72 s (bands at 58 k-points) to 3.4 min (bands at 152 k-points) on 4 vCPUs, summing to 8.4 min.", "BoltzTraP2, band interpolation and Boltzmann transport (8 atoms, 12 bands, 379 irreducible k-points): 20 s on 4 vCPUs (Intel Xeon).", "BoltzTraP2, band interpolation and search for valleys (8 atoms, 12 bands, 379 irreducible k-points): 18 s on 4 vCPUs (Intel Xeon).", "Together these used 42 vCPU-minutes."]}}